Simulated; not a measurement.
{"formula": "CuAlI2Cl2", "space_group": "C2", "property": "orbital make-up of the electronic states", "method": {"name": "r²SCAN+rVV10, with Löwdin's projections of the states", "program": "our DFT code", "known_error": "In our tests on 61 crystals, our DFT code and VASP agreed within 0.05 eV on a centre and 1 point on a share nine times in ten, but another choice of orbitals often changes a share by 10 to 60% of itself, and typically moves a centre by 0.1 eV, or by 0.3 for an early metal's d and 0.7 for a metal's p."}, "notes": ["Our DFT code projects the states on free atoms' orbitals, made orthogonal by Löwdin's method, and our own script averages over energy, so counts and shares are approximate.", "A shell's centre is the mean energy of the middle 80% of its filled states, over all its element's atoms, and its marks are the means around their 10% and 90% points. Its count includes its share of the bonds, so a formally empty shell has one too.", "Energies are from the valence-band top, and states are counted down to −12 eV, or −17 for Al 3p, I 5p and Cl 3p. A shell may have gaps between its marks, so its centre is a mean and needn't be a level. Weight in a distant band can pull a mark far out, and the centre too.", "The shares of the highest filled and the lowest empty state are means over any states that are degenerate with them. Those within 0.3 eV can differ, since a flatter band nearby can outweigh that state.", "These states are calculated without spin–orbit coupling, which would split I 5p.", "The remaining notes are on the crystal's structure and ground state.", "r²SCAN binds monovalent Cu in halides too weakly against divalent Cu and the metal, by 0.3 to 0.5 eV for each Cu atom in our tests against measurement. So it makes the real CuCl, CuBr and CuI unstable, and halides with less Cu too stable.", "r²SCAN+rVV10 puts Cu's and Ag's filled d levels too high, so such a compound's gap is typically 1 to 2 eV too narrow, and can close."], "caution": "Some of these results are doubtful; see the notes after them.", "values": {"filled_shells": {"Cu 3d": {"electrons_per_atom": 9.9, "centre_eV": -0.65, "lower_mark_eV": -2.6, "upper_mark_eV": -0.2}, "Al 3p": {"electrons_per_atom": 1.6, "centre_eV": null, "lower_mark_eV": null, "upper_mark_eV": -2.5}, "I 5p": {"electrons_per_atom": 5.3, "centre_eV": -2.61, "lower_mark_eV": -4.5, "upper_mark_eV": -0.9}, "Cl 3p": {"electrons_per_atom": 5.5, "centre_eV": -4.12, "lower_mark_eV": -5.9, "upper_mark_eV": -2.4}}, "shares_within_0.3_eV_of_the_valence_band_top_percent": {"Cu 3d": 71, "I 5p": 20, "Cl 3p": 6, "Al 3p": 1, "the rest": 2}, "shares_within_0.3_eV_of_the_conduction_band_bottom_percent": {"I 5p": 13, "Cl 3p": 8, "Al 3p": 1, "the rest": 77}, "shares_of_the_highest_filled_state_percent": {"Cu 3d": 61, "I 5p": 37, "the rest": 2}, "shares_of_the_lowest_empty_state_percent": {"I 5p": 11, "Cl 3p": 7, "the rest": 82}}, "structure": {"cell": {"a": 8.417, "b": 10.485, "c": 5.747, "beta": 133.58}, "sites": [["Cu", "2a", 0, 0, 0], ["Al", "2b", 0, 0.2363, 0.5], ["I", "4c", 0.2449, 0.3712, 1.0067], ["Cl", "4c", 0.2028, 0.123, 0.4744]], "relaxed_in": "r²SCAN+rVV10", "starting_structure": "a calculated one from the Open Quantum Materials Database"}, "ground_state": {"method": "r²SCAN+rVV10", "program": "our DFT code", "energy_above_hull_meV_per_atom": 69, "magnetic_order": "none"}, "notes_on_the_results": {"notes": ["Part of Al 3p lies far down, among the s bands, which pull its lower mark down to −16.3 eV, and can pull its centre too, which comes out at −7.59 eV, so neither is given as a value.", "The rest of the states lies in shells that aren't named, such as most elements' outer s, or in no orbital, as between the atoms. At the conduction-band bottom it is so large that the named shells are a poor description. Most metals' empty p shells aren't projected on, so their neighbours' counts and shares take in part of that weight."]}, "run_times": {"this_property": ["Our DFT code, r²SCAN+rVV10 single point with density of states (6 atoms, 5×5×5 k-mesh, 11×11×11 k-mesh for the density of states): 50 s on 16 vCPUs (Intel Xeon)."]}}